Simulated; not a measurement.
{"formula": "Ni2ScAsO6", "space_group": "R3", "property": "refractive index and optical absorption", "method": {"name": "r²SCAN+U by independent particles, moved to HSE06's gap, without excitons, local fields, phonons or spin–orbit coupling", "program": "dft", "known_error": "We have no test on magnets, and in our tests on 54 other crystals with direct gaps over 1.2 eV, it missed the refractive index measured below the gap by 3% on average."}, "notes": ["In a magnet one shift for all transitions is crude, and those within an ion's own shell, which colour many such crystals, are missing.", "The onsets share the error of HSE06's gap. In our tests on 44 magnetic insulators of 3d metals, HSE06 missed the measured gap, mostly an edge of absorption, by 0.7 eV on average, and was usually too wide.", "Coordinates of k are in the reciprocal axes of the conventional cell.", "The remaining notes are on the crystal's structure and ground state.", "In our tests on oxides of divalent Mn or Ni, the gap in r²SCAN with a U was mostly too narrow, by up to 1.8 eV.", "r²SCAN+U can choose the wrong magnetic order, or give one to a crystal that really has none."], "structure": {"cell": {"a": 5.05, "c": 13.698}, "sites": [["Ni", "3a", 0, 0, 0], ["Ni", "3a", 0, 0, 0.4927], ["Sc", "3a", 0, 0, 0.2032], ["As", "3a", 0, 0, 0.6944], ["O", "9b", 0.0091, 0.3726, 0.4281], ["O", "9b", 0.0506, 0.6727, 0.2722]], "relaxed_in": "r²SCAN+U (U = 2.4 eV on Ni)", "starting_structure": "a calculated one from the Alexandria database"}, "values": {"refractive_index_at_long_wavelengths": 2.03, "electronic_permittivity": 4.1, "refractive_index_at_589_nm": 2.07, "refractive_index_at_589_nm_by_polarisation": {"across c": 2.07, "along c": 2.05}, "birefringence_at_long_wavelengths": 0.015, "birefringence_at_589_nm": 0.016, "abbe_number": 36, "onset_of_direct_absorption_at_1_per_μm_eV": 4.91, "onset_above_band_gap_eV": 0.27, "onset_of_direct_absorption_at_10_per_μm_eV": 5.18, "direct_absorption_at_589_nm_per_μm": 0, "efficiency_of_an_ideal_solar_cell_0.5_μm_thick_by_direct_absorption_percent": 0.0}, "ground_state": {"method": "r²SCAN+U", "program": "dft", "energy_above_hull_meV_per_atom": 44, "magnetic_order": "ferrimagnetic"}, "notes_on_the_results": {"notes": ["Every transition is moved up by 1.20 eV, which makes the least direct gap 4.89 eV, as in HSE06. The band gap in HSE06 is 4.64 eV, and without phonons nothing is absorbed between the two.", "The transition across r²SCAN+U's least direct gap, at a point near k = (0.14, 0.37, 0.83), is weak: its Kane energy 2|p|²/m is 0.03 eV, as a mean over polarisations. The first transition at that point whose mean Kane energy is 1 eV or more lies 2.71 eV higher.", "The polarisations' onsets lie close together: their spread, from where one reaches 1 per μm to where all do, is 0.01 eV.", "Up to 12 eV, the mean ε₂, smoothed, has peaks of 4.1 at 6.5 eV, 4.3 at 7.3 eV, 4.3 at 8.3 eV and 4.4 at 11.5 eV.", "The remaining notes are on the crystal's structure and ground state.", "Its opposed Ni moments are equal, as in an antiferromagnet, and it counts as ferrimagnetic only because no symmetry relates their sites."]}, "run_times": {"this_property": ["HSE06 single point with band energies (10 atoms, 4×4×4 k-mesh, bands at 3 k-points, spin-polarised): 30 s on 16 vCPUs (AMD EPYC).", "r²SCAN+U single point with independent-particle optics, 2 runs (10 atoms, 8×8×8 k-mesh, spin-polarised): 49 s (1 k-point for the optics, 31 empty bands) and 3.8 min (41 empty bands) on 16 vCPUs (AMD EPYC).", "Together these used 82 vCPU-minutes."]}}